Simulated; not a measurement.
{"formula": "TlHgBr3", "space_group": "P2_1/m", "property": "spin–orbit splittings at the band edges", "method": {"name": "r²SCAN with spin–orbit coupling", "program": "dft", "known_error": "In our tests on 11 semiconductors with no atom heavier than tellurium, r²SCAN's split-off energies were typically 5% under the measured ones (in Carrier and Wei, arXiv:cond-mat/0403409), while its gaps are usually too narrow, and its spin splittings have had only one test against measurement (Sakano et al., arXiv:1205.3005)."}, "notes": ["The bands, and so the gap, were made self-consistent with spin–orbit coupling, with no atom moved.", "The crystal has an inversion, which with time reversal keeps every level twofold, so no band's spins are split.", "Coordinates of k are in the reciprocal axes of the conventional cell.", "The remaining notes are on the crystal's structure and ground state.", "Without spin–orbit coupling, the gap in r²SCAN+rVV10 of a halide of Tl or Pb is typically about 10% too narrow."], "caution": "The crystal's structure or ground state is in some doubt; see the notes after the results.", "structure": {"cell": {"a": 8.461, "b": 4.592, "c": 8.618, "beta": 100.97}, "sites": [["Tl", "2e", 0.2286, 0.25, 0.329], ["Hg", "2e", 0.346, 0.25, 0.8083], ["Br", "2e", 0.0496, 0.25, 0.8077], ["Br", "2e", 0.6486, 0.25, 0.908], ["Br", "2e", 0.6435, 0.25, 0.4002]], "relaxed_in": "r²SCAN+rVV10", "starting_structure": "a calculated one from the Alexandria database"}, "values": {"r²SCAN_gap_without_the_coupling_eV": 2.31, "r²SCAN_gap_with_the_coupling_eV": 2.25, "valence_top_at": "near k = (0.5, 0.48, 0)", "conduction_bottom_at": "zone-boundary point k = (0, 0, 0.5)", "valence_spin_splitting_meV": 0, "valence_spin_splitting_coefficient_α_eV_Å": 0, "conduction_spin_splitting_meV": 0, "conduction_spin_splitting_coefficient_α_eV_Å": 0}, "ground_state": {"method": "r²SCAN+rVV10", "program": "dft", "energy_above_hull_meV_per_atom": 24, "magnetic_order": "none"}, "notes_on_the_results": {"notes": ["Without the coupling, neither edge is a threefold level that lies clear of the other bands, so no split-off energy is given.", "The remaining notes are on the crystal's structure and ground state.", "The crystal lies 24 meV per atom above another structure of this formula, one built by analogy with a form of TlCdBr₃, in space group Pnma."]}, "run_times": {"this_property": ["r²SCAN single point, 2 runs (10 atoms): 16 s (32 k-points) and 37 s (120 k-points) on 4 vCPUs (Intel Xeon).", "r²SCAN single point with band energies (10 atoms, 32 k-points, bands at 87 k-points): 19 s on 16 vCPUs (Intel Xeon).", "r²SCAN single point with band energies, 2 runs (10 atoms, 32 k-points): 16 s (bands at 36 k-points) and 24 s (bands at 25 k-points) on 4 vCPUs (Intel Xeon).", "r²SCAN+SOC single point with band energies (10 atoms, 32 k-points, with a search for the band edges over many further k-points): 15 s on 16 vCPUs (Intel Xeon).", "Together these used 15 vCPU-minutes."]}}